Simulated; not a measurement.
{"formula": "Ba2(BO3)Br", "space_group": "P-3m1", "property": "point defect", "of": {"defect": "interstitial O"}, "method": {"name": "r²SCAN supercell at one k-point, searched from several starting structures in PBEsol, corrected for its size, and set against HSE06's band edges", "program": "VASP 6.6.1, with our DFT code for the band edges and the permittivity, and pydefect 0.10.1 for the correction"}, "notes": ["Charges from 0 to −2 were calculated, in a supercell of 56 atoms whose images lie 11.1 Å apart. There, at one mean-value k-point, away from Γ, VASP relaxed nine defect structures with PBEsol, and then, with r²SCAN, the best at each charge that the defect held. A relaxation stops, often at its first step in the second functional, once it is predicted to gain under 4 meV more in the first or 8 meV in the second, and that gain is counted. One that runs out of steps may have up to 50 meV left. The size correction (after Kumagai and Oba) uses a static permittivity of 7.5 to 9.5 by axis.", "The remaining notes are on the crystal's structure and ground state.", "The gap in r²SCAN is typically 20 to 30% too narrow, by our tests."], "caution": "Some of these results are doubtful; see the notes after them.", "values": {"host_band_gap_eV": 4.89, "stable_charges": [0, -1, -2], "further_charges_may_be_stable": true, "transition_levels": [{"charges": "0/-1", "above_valence_band_eV": 1.91, "below_conduction_band_eV": 2.98}, {"charges": "-1/-2", "above_valence_band_eV": 2.24, "below_conduction_band_eV": 2.64}], "formation_energy_with_fermi_level_at_valence_band_top_eV": {"0": 2.09, "-1": 4.0, "-2": 6.24}, "formation_energy_with_fermi_level_in_mid_gap_eV": 1.36, "growth_for_these_energies": {"favours_the_defect": "most", "chemical_potentials_from_elements_at_0_K_eV": {"O": -1.1}, "in_equilibrium_with": ["O₂ gas at 1000 K and 1 bar"]}, "opposite_growth": {"chemical_potentials_from_elements_at_0_K_eV": {"O": -5.25}, "in_equilibrium_with": ["solid BaO from the Materials Project", "solid BaB₆ from the Materials Project", "solid Ba₂OBr₂ from the Materials Project"], "adds_to_formation_energy_eV": 4.14}, "unpaired_electrons": {"0": 0, "-1": 1, "-2": 0}, "capture_of_a_carrier": {"charge_before": -1, "captures": "electron", "zero_phonon_line_eV": 2.64, "relaxation_energy_eV": 1.59, "mean_phonon_energy_meV": 68, "huang_rhys_factor": null, "classical_barrier_to_nonradiative_capture_eV": 0.17, "emission_peak_if_radiative_eV": 1.05, "emission_width_at_300_K_eV": 0.83}}, "structure": {"cell": {"a": 5.527, "c": 11.089}, "sites": [["Ba", "2d", "1/3", "2/3", 0.0733], ["Ba", "2d", "1/3", "2/3", 0.7019], ["B", "2c", 0, 0, 0.1322], ["O", "6i", 0.1449, 0.8551, 0.8681], ["Br", "2d", "1/3", "2/3", 0.3874]], "relaxed_in": "r²SCAN", "starting_structure": "a calculated one from the Open Quantum Materials Database"}, "ground_state": {"method": "r²SCAN", "program": "our DFT code", "energy_above_hull_meV_per_atom": 0, "magnetic_order": "none"}, "notes_on_the_results": {"notes": ["Aligned by the mean electrostatic potential, HSE06's valence-band top lies 0.78 eV below r²SCAN's, and its conduction-band bottom 0.21 eV above r²SCAN's, whose gap is 3.89 eV with the supercell's settings. Unless it is said below, a deep level stays put while those edges move, so its depth changes by that edge's shift.", "At a charge of −2, it has 1 B at 1.48 Å. At a charge of −1, with one unpaired electron and 94% of the atoms' spin on two O, it has 1 B at 1.51 Å. At a charge of 0, it has 1 Br at 1.82 Å.", "From its element at 0 K, whatever else that would form, it costs 1.10 eV less.", "At a charge of −1 the defect can capture an electron from the conduction-band bottom, which frees 2.64 eV. The atoms then move, by 5.3 amu^½ Å in mass-weighted distance, and give 1.59 eV to phonons, so the emission peaks at 1.05 eV. Of that relaxation, 0.40 eV is the correction for the cell's size, mostly for the ions' polarisation beyond it. The motion and its forces are only those within the cell. By the forces that set off that motion, the phonons' mean energy is 68 meV, and so the Huang–Rhys factor is 23. That makes the band 0.78 eV wide at half its height in the cold, and 0.83 eV at 300 K. The two states' parabolas cross 0.17 eV up, which is the classical barrier to capture without light. Any error in HSE06's gap passes into these energies. Stiff modes rule the phonons' mean energy, and far softer ones the atoms' motion, so that Huang–Rhys factor can't be trusted. In our tests in GaN, this method's emission peaks were 0.15 to 0.9 eV too low.", "No run was made at a positive charge, since the search stops where PBEsol shows no level of the defect's own for more holes, so such a state isn't ruled out.", "Br₂ and O₂ are taken as no richer than at 1000 K and 1 bar, and all else is at 0 K. With the Fermi level less than 1.77 eV below the conduction-band bottom its energy is below zero, so it would form until it had pushed the Fermi level back.", "Each charge's spin was chosen at a k-point that splits degenerate levels, and in PBEsol unless another came close there, so a higher one may be the true one. Only its likeliest places were calculated, so a lower one may have been missed. Only the nearest neighbours are listed, so longer bonds may be left out. HSE06 often makes so wide a gap too narrow, by a few tenths of an eV or, in the widest, by over 2 eV, so levels may lie further from one edge or both than is given, and one just inside the true gap may be missed. The edges' error also passes into the formation energies of charged states, and of those with a shallow or localised carrier."], "on_the_method": {"known_error": "This sort of defect wasn't checked systematically, but donors' levels deeper than 0.1 eV were 0.4 eV from measured ones on average, and anion vacancies' 0.6 eV; formation energies were 0.5 eV off for Schottky and Frenkel pairs, nearly all in halides, and a like calculation of neutral oxygen vacancies was 0.8 eV off."}}, "run_times": {"this_property": ["Our DFT code, r²SCAN single point (14 atoms, 36 k-points): 6 s on 4 vCPUs (Intel Xeon).", "Our DFT code, HSE06 single point with band energies (14 atoms, 36 k-points, bands at 1 k-point): 27 s on 16 vCPUs (Intel Xeon).", "Our DFT code, r²SCAN single point with band energies (14 atoms, 81 k-points, bands at 4 k-points): 6 s on 4 vCPUs (Intel Xeon).", "Our DFT code, r²SCAN DFPT Γ-point phonons, permittivity and Born charges with their ground state (14 atoms, 36 k-points, further k-points of its own for the field's response): 22 s on 16 vCPUs (AMD EPYC).", "pydefect, finite-size charge corrections, 8 runs: 2 to 3 s each on 4 vCPUs, summing to 18 s.", "Its runs, timed or not, include those on the perfect crystal, and any on an element, but not those behind its hull of competing phases."]}}